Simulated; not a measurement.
{"molecule": "AlMePh", "what": "The cross section and rate for the ionisation of methyl(phenyl)aluminium by electrons, with its polarisability, in the gas", "formula": "C7H8Al", "ligands": {"Me": "methyl", "Ph": "phenyl"}, "about": "Each species is calculated as one molecule in vacuum, in its lowest form found. Molecules are chosen to fill series, and some have never been made.", "series": ["The ions of MMePh, in the gas", "The ions of AlPhX, in the gas", "The ions of AlMeX, in the gas"], "method": {"structure": "The lowest form found of the neutral, a doublet, from starts that the learned potential OrbMol-v2 proposed. It was relaxed in ωB97X-D3(BJ), in PySCF.", "cross_section": "The binary-encounter-Bethe (BEB) model of Kim and Rudd (Phys. Rev. A 50, 3954), a formula with no fitted constant, on the binding and kinetic energies of Hartree–Fock orbitals from PySCF 2.15.1. Those are in def2-TZVP. The level with the largest share (97%) of the orbital that ωB97X-D3(BJ)'s ion lacks is moved to ωB97M-V's vertical ionisation energy, as is any that lies above that, and the others keep Hartree–Fock's energies, which are often too deep. The rates depend strongly on those levels, so they're rougher than the peak. It's the total over all the ions that a collision gives, but leaves out excitation followed by autoionisation. Orbitals of like energies are listed together. Atoms beyond Ne have that basis uncontracted, and SBKJC core potentials, after Huo and Kim (Chem. Phys. Lett. 319, 576). Ionisation from those cores is left out.", "on_G₀W₀'s_levels": "The same sum, on ωB97X-D3(BJ)'s orbitals in that basis, with their binding energies from PySCF's G₀W₀ (density-fitted, by analytic continuation), and with no level moved. Each estimates a band of the photoelectron spectrum, without spin–orbit coupling, though beyond about 20 eV a real band often breaks up into satellites. Levels that DFT puts deeper than 40 eV only keep DFT's energies, and are marked so. A level's make-up is Löwdin's, in the free atoms' orbitals. Each spin has levels of its own, which only roughly stand for the ion's multiplets.", "dipole_and_polarisability": "ωB97M-V without its VV10 term, in PySCF, with all electrons in x2c-TZVPPall and diffuse functions. The polarisability is the electronic part alone, from the dipole in small static fields."}, "checks_against_measurements": ["On 13 measured peak cross sections of main-group molecules (etchants, CO2 and halides of Si, Ga, Ge and Sn), BEB on Hartree–Fock's levels is off by a mean of 1.54 Å² (20.6%), and it misses the limits that were set beforehand (20% in values, 50% in their differences, and 85% of those with the right sign). Its mean signed error is -9.8%, and its largest is 3.71 Å². Its differences between related molecules are 38% off, and 10 of the 11 that are clearly not zero have the right sign. On those 13, BEB on G₀W₀'s levels is off by 22.7%, and misses the limits too. On 7 more (alcohols, oxides of nitrogen and C2H2), which are too few to judge, the two are off by 12.5% and 20.6%, or 16.1% and 19.5% with a rough value for SiMe4.", "The rates, and the cross sections away from the peak, aren't checked.", "On 240 measured photoelectron bands up to 20 eV, of 50 small closed-shell molecules with no metal (matched in order), G₀W₀ is off by a mean of 0.24 eV (1.6%) and at most 1.0 eV, which passes the limit of 3% that was set beforehand. On 58 measured first bands of closed shells, many with heavy atoms, G₀W₀ is off by a mean of 0.15 eV (1.3%) and at most 0.5 eV, which passes the limit of 3% that was set beforehand. Radicals' aren't checked.", "On 16 measured polarisabilities (of hydrides, halides, three metallocenes and OsO4), ωB97M-V is off by a mean of 0.31 Å³ (3.6%), which passes the limit of 6% that was set beforehand, as do its trends. It had no case like this one, so this counts as unchecked."], "vertical_ionisation_energy_eV": {"ωB97M-V": 6.82, "PBE0-D3(BJ)": 6.99, "r²SCAN-D4": 7.0, "B2GP-PLYP-D3(BJ)": 6.91, "CCSD(T)": 6.96}, "Hartree–Fock_orbitals_[binding_eV,kinetic_eV,electrons]": [[7.8, 14.8, 1, "moved to the ionisation energy"], [9.5, 28.2, 4], [10.5, 31.1, 1], [11.2, 32.5, 1], [12.7, 26.2, 1], [13.2, 37.1, 2], [13.4, 27.3, 1], [13.6, 23.9, 2], [14.6, 25.2, 4], [15.2, 29.7, 2], [15.7, 32.1, 2], [16.6, 39.2, 2], [16.9, 33.5, 2], [18.9, 25.4, 2], [22.0, 38.7, 4], [24.9, 31.9, 2], [27.3, 42.1, 4], [31.0, 39.0, 2], [305.3, 435.9, 14]], "BEB_cross_section_Å²": {"8 eV": 0.308, "10 eV": 0.965, "12 eV": 2.15, "15 eV": 4.2, "20 eV": 8.3, "30 eV": 14.0, "50 eV": 18.4, "70 eV": 19.0, "100 eV": 18.2, "200 eV": 14.1, "500 eV": 8.1, "1000 eV": 4.88}, "its_peak": {"eV": 68, "Å²": 19.0}, "BEB_rate_coefficient_for_Maxwellian_electrons_m³_per_s": {"kT = 2 eV": {"value": 1.3e-15, "with_the_methods'_highest_and_lowest_ionisation_energies": [1.2e-15, 1.3e-15]}, "kT = 3 eV": {"value": 6.9e-15, "with_the_methods'_highest_and_lowest_ionisation_energies": [6.6e-15, 6.9e-15]}, "kT = 5 eV": {"value": 3.4e-14, "with_the_methods'_highest_and_lowest_ionisation_energies": [3.3e-14, 3.4e-14]}, "kT = 10 eV": {"value": 1.5e-13, "with_the_methods'_highest_and_lowest_ionisation_energies": [1.5e-13, 1.5e-13]}}, "on_G₀W₀'s_levels": {"G₀W₀_levels_[binding_eV,kinetic_eV,electrons,make-up]": [[7.4, 16.0, 1, "49% Al 3p, 27% Al 3s"], [9.2, 29.3, 4, "97% C 2p"], [9.8, 32.6, 1, "74% C 2p"], [10.2, 33.5, 1, "75% C 2p"], [12.0, 32.5, 2, "68% C 2p, 20% H 1s"], [12.1, 37.9, 1, "69% C 2p, 29% H 1s"], [12.4, 27.8, 1, "64% C 2p"], [12.5, 25.0, 2, "94% C 2p"], [13.8, 26.5, 5, "62% C 2p, 32% H 1s"], [14.0, 28.8, 1, "69% C 2p"], [14.4, 32.9, 2, "72% C 2p, 25% H 1s"], [14.8, 39.3, 2, "95% C 2p"], [15.4, 34.6, 2, "40% C 2p, 37% H 1s"], [17.1, 25.6, 2, "62% C 2p, 26% H 1s"], [19.3, 39.4, 4, "52% C 2p, 30% C 2s"], [21.9, 32.7, 2, "52% C 2s, 38% H 1s"], [23.3, 42.8, 4, "60% C 2s, 28% C 2p"], [26.1, 39.6, 2, "72% C 2s"], [279.5, 435.4, 14, "99% C 1s", "DFT's"]], "BEB_cross_section_Å²": {"8 eV": 0.128, "10 eV": 0.833, "12 eV": 2.14, "15 eV": 4.77, "20 eV": 9.56, "30 eV": 16.0, "50 eV": 20.7, "70 eV": 21.2, "100 eV": 20.2, "200 eV": 15.5, "500 eV": 8.89, "1000 eV": 5.34}, "its_peak": {"eV": 66, "Å²": 21.3}, "BEB_rate_coefficient_for_Maxwellian_electrons_m³_per_s": {"kT = 2 eV": 1.2e-15, "kT = 3 eV": 7.2e-15, "kT = 5 eV": 3.8e-14, "kT = 10 eV": 1.7e-13}, "agreement": "Its first level, at 7.37 eV, is 8% above ωB97M-V's vertical ionisation energy. Its peak is 12% above that on Hartree–Fock's levels, and its rate at kT = 3 eV is 4% above theirs."}, "in_ωB97M-V": {"dipole_moment_D": 0.35, "mean_polarisability_Å³": 18.6}, "atoms_in_ωB97X-D3(BJ)_Å": "Al 0.000 0.000 0.000; C 1.595 -0.613 0.974; H 2.467 -0.622 0.294; H 1.498 -1.617 1.413; H 1.829 0.095 1.789; C -0.955 2.372 -1.523; C -0.843 3.648 -2.079; C 0.341 4.372 -1.925; C 1.410 3.818 -1.217; C 1.289 2.541 -0.664; C 0.105 1.788 -0.804; H -1.891 1.817 -1.654; H -1.681 4.081 -2.634; H 0.432 5.373 -2.358; H 2.339 4.383 -1.096; H 2.138 2.124 -0.110", "run_times": ["ωB97X-D3(BJ) relaxations of a neutral species, with its vibrations, and its single points in four functionals and with spin–orbit coupling, and its ions at that structure, its Hartree–Fock orbitals and its dipole in small fields, in PySCF (16 atoms): 763 s on 8 vCPUs (AMD EPYC).", "ωB97X-D3(BJ) single points of a neutral and its cation, with the neutral's Hartree–Fock orbitals and G0W0 levels, in PySCF (16 atoms): 167 s on 8 vCPUs (AMD EPYC)."]}